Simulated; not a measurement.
{"formula": "K3Nd2SbTe6", "space_group": "C2/m", "property": "effective masses", "method": {"name": "r²SCAN+rVV10 without spin–orbit coupling or phonons, as the bare bands' conductivity masses, averaged over each edge's carriers at 300 K", "program": "Our DFT code and BoltzTraP2 26.3.1", "known_error": "We have no test with 4f electrons in the core, and in our tests against HSE06 with spin–orbit coupling, r²SCAN's mean masses were 8% off for the electrons of 12 semiconductors and 13% off for the holes of nine, which were mostly too light."}, "notes": ["A carrier's mass is the harmonic mean over directions.", "The distance to the next band is the least at one k-point, among the states within 0.1 eV of the edge.", "Spin–orbit coupling on its heavy atoms can change the masses markedly.", "Real 4f levels, which are left out, can lie within the gap, and then take the place of a band edge.", "Coordinates of k are in the reciprocal axes of the conventional cell.", "The remaining notes are on the crystal's structure and ground state.", "Nd is calculated as trivalent, with its 4f electrons held in the core, so their moment and levels are left out. Its PAW file is pslibrary's, regenerated with an added f projector that was set by agreement with VASP.", "The gap in r²SCAN+rVV10 is usually too narrow, but the 4f levels that are left out, above all Pr's and Tb's, can really lie inside a wide gap, and make the real one narrower still.", "With spin–orbit coupling a gap in r²SCAN+rVV10 is usually too narrow, so it needn't be nearer the real one than the gap without.", "The ground state's values with spin–orbit coupling are our DFT code's without it, plus the changes that VASP finds in r²SCAN, since our DFT code can't add it with our PAW files that hold 4f electrons in the core."], "caution": "The crystal's structure or ground state is in some doubt; see the notes after the results.", "values": {"electron_mass_mₑ": 1.4, "electron_masses_by_direction_mₑ": {"at 5° from the normal to the ab plane": 0.9, "at 5° from a": 1.4, "along b": 2.4}, "electron_density_of_states_mass_mₑ": 3.3, "effective_density_of_conduction_states_at_300_K_per_cm3": 1.5e+20, "conduction_bottom_at": "zone-boundary point k = (0, 1, 0)", "distance_to_the_next_conduction_band_eV": 0.06, "hole_mass_mₑ": 1.5, "hole_masses_by_direction_mₑ": {"at 4° from a": 1.0, "along b": 1.1, "at 4° from the normal to the ab plane": 9.8}, "hole_density_of_states_mass_mₑ": 5.1, "effective_density_of_valence_states_at_300_K_per_cm3": 2.9e+20, "valence_top_at": "near k = (0.22, 0, 0)", "distance_to_the_next_valence_band_eV": 0.07}, "structure": {"cell": {"a": 7.892, "b": 13.669, "c": 8.512, "beta": 108.03}, "sites": [["K", "2a", 0, 0, 0], ["K", "4g", 0, 0.3314, 0], ["Nd", "4h", 0, 0.1663, 0.5], ["Sb", "2d", 0, 0.5, 0.5], ["Te", "4i", 0.2472, 0, 0.7148], ["Te", "8j", 0.2337, 0.3376, 0.7143]], "relaxed_in": "r²SCAN+rVV10", "starting_structure": "a calculated one from the Alexandria database"}, "ground_state": {"method": "r²SCAN+rVV10", "program": "our DFT code", "energy_above_hull_meV_per_atom": 8, "magnetic_order_without_4f_moments": "none"}, "notes_on_the_results": {"notes": ["The remaining notes are on the crystal's structure and ground state.", "The ground state's band edges weren't searched for again with spin–orbit coupling, so its gap with that may be too wide."]}, "run_times": {"this_property": ["Our DFT code, r²SCAN+rVV10 single point with band energies, 6 runs (12 atoms, 3×3×3 k-mesh): from 12 s (bands at 23 k-points) to 71 s (bands at 320 k-points) on 16 vCPUs (Intel Xeon), summing to 3.6 min.", "Our DFT code, r²SCAN+rVV10 single point with band energies (12 atoms, 3×3×3 k-mesh, bands at 1 k-point): 30 s on 4 vCPUs (Intel Xeon).", "BoltzTraP2, band interpolation and Boltzmann transport (12 atoms, 7 bands, 582 irreducible k-points): 24 s on 4 vCPUs (Intel Xeon).", "Together these used 61 vCPU-minutes."]}}